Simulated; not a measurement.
{"formula": "NaMnInF6", "space_group": "P4_2nm", "property": "Bader charges", "method": {"name": "r²SCAN+U (U = 1.7 eV on Mn), with Bader's analysis of the density", "program": "our DFT code", "known_error": "In our tests on over 100 crystals, our DFT code's and VASP's mean charges of an element differed by 0.01 e in the median, and by about 0.3 e at most, in perchlorates, where our DFT code's match a calculation with all the electrons."}, "notes": ["A Bader charge is not an oxidation state: in a salt it's usually smaller, and in an alloy it also counts how the atoms share the space.", "Our own script averages the atoms' charges, and gives any maximum of the density on a bond between two like atoms of a non-metal or metalloid to those atoms.", "The remaining notes are on the crystal's structure and ground state.", "In our tests on five chlorides and bromides, the gap in r²SCAN with a U was up to 1.5 eV too narrow. We have tested no fluoride, whose gap may be several eV too narrow.", "r²SCAN+U can choose the wrong magnetic order, or give one to a crystal that really has none."], "caution": "The crystal's structure or ground state is in some doubt; see the notes after the results.", "values": {"mean_charges_e": {"Na": 0.91, "Mn": 1.67, "In": 2.2, "F": -0.8}, "mean_basin_volumes_Å3": {"Na": 7.9, "Mn": 10.2, "In": 11.3, "F": 15.8}}, "structure": {"cell": {"a": 4.98, "c": 10.022}, "sites": [["Na", "2a", 0, 0, 0], ["Mn", "2a", 0, 0, 0.3319], ["In", "2a", 0, 0, 0.6665], ["F", "4c", 0.1844, 0.1844, 0.5029], ["F", "4c", 0.2009, 0.2009, 0.8194], ["F", "4c", 0.2045, 0.2045, 0.1758]], "relaxed_in": "r²SCAN+U (U = 1.7 eV on Mn)", "starting_structure": "a calculated one from the Alexandria database"}, "ground_state": {"method": "r²SCAN+U", "program": "our DFT code", "energy_above_hull_meV_per_atom": 0, "magnetic_order": "antiferromagnetic", "kind_of_order_is_decided_in_this_method": false}, "notes_on_the_results": {"notes": ["The remaining notes are on the crystal's structure and ground state.", "The magnetic order is undecided, since the lowest states are too close to rank with confidence.", "The gap depends on the order: in r²SCAN+U and on the same k-points, another state, with a net moment of 5.0 μB per formula unit, has a gap that is 0.23 eV narrower."]}, "run_times": {"this_property": ["Our DFT code, r²SCAN+U single point with Bader charges (36 atoms, 96 k-points, spin-polarised): 4.5 min on 16 vCPUs (Intel Xeon)."]}}